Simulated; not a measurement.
{"formula": "LiNb3O8", "space_group": "P2_1/c", "property": "lattice thermal conductivity", "of": {"temperature_K": 300}, "method": {"name": "the phonons' Boltzmann equation with three-phonon, four-phonon and isotope scattering, and wave-like tunnelling between branches, on forces from r²SCAN", "program": "The DFT code, phono3py 4.13 and FourPhonon 1.3, with our own scripts for the force constants", "known_error": "In our test of r²SCAN near 300 K on 44 crystals that are bonded in three dimensions, it lay typically 13% above single crystals' measured values and 50% above polycrystals', and one in ten was off by a factor of 2."}, "notes": ["The conductivity is a mean over directions, for the perfect lattice as it is at 0 K, whether or not that survives to this temperature.", "The force constants were fitted to the forces in 70 randomly displaced supercells, with Born charges found by perturbation theory with r²SCAN.", "The strongest bonds set the cubic forces' share, which says little of a loosely held atom.", "The carriers' medians are weighted by the heat that each mode carries, and that of the free path needn't be the product of the other two. These medians follow whichever modes still carry the heat, so more scattering can raise them.", "Branches are counted from the lowest at each wavevector.", "The phonons' mesh has 105 wavevectors, and a listed mode's share of the heat is that of all its equivalent wavevectors together. The modes nearest Γ also stand for the longer waves that the mesh misses, so their shares, and those of the lowest frequencies, depend on the mesh.", "Tunnelling between branches is in the conductivity, and is left out of the shares of the heat and of the medians.", "The grains' walls are taken to scatter every phonon. The values by axis within one grain have the bulk crystal's tunnelling.", "An element's sites are numbered in the order in which the structure lists them.", "Wavevectors q are in the reciprocal axes of the conventional cell.", "The remaining notes are on the crystal's structure and ground state.", "In a wide-gap oxide of Ti, V, Nb, Ta, Mo or W, the gap in r²SCAN is typically 0 to 15% below the measured edge of absorption, by our tests."], "values": {"conductivity_W_per_m_K": 2.7, "conductivity_by_axis_W_per_m_K": {"a": 2.4, "b": 3.4, "c": 2.4}, "principal_conductivities_W_per_m_K": [2.1, 2.5, 3.4], "isotopically_pure_conductivity_W_per_m_K": 2.7, "conductivity_in_100_nm_grains_W_per_m_K": 2.2, "conductivity_by_axis_within_one_100_nm_grain_W_per_m_K": {"a": 2.0, "b": 2.8, "c": 1.8}, "frequency_below_which_heat_is_carried_in_100_nm_grains_cm-1": {"50%": 66, "90%": 180}, "percent_of_heat_by_the_lowest_three_branches_in_100_nm_grains": 55, "lattice_thermal_diffusivity_mm2_per_s": 1.0, "isochoric_heat_capacity_MJ_per_m3_K": 2.71, "heat_carriers": {"median_free_path_nm": 24, "median_speed_km_per_s": 3.0, "median_lifetime_ps": 6.6, "percent_of_heat_capacity_that_carries_half_the_heat": 0.46}, "frequency_below_which_heat_is_carried_cm-1": {"50%": 57, "90%": 145}, "percent_of_heat_by_frequency_cm-1": {"0 to 50": 44, "50 to 100": 38, "100 to 150": 9, "150 to 200": 3, "200 to 250": 1, "250 to 300": 1, "over 300": 4}, "percent_of_heat_by_branch": {"1": 30, "2": 21, "3": 13, "4": 5, "5": 8, "6": 3, "7 to 144": 20}, "modes_that_carry_the_most_heat": [{"branch": 1, "at": "q = (0, 0, 1/3)", "equivalent_wavevectors": 2, "frequency_cm-1": 23, "speed_km_per_s": 3.1, "lifetime_ps": 71, "percent_of_heat": 7.6}, {"branch": 1, "at": "q = (0, 1/7, 0)", "equivalent_wavevectors": 2, "frequency_cm-1": 35, "speed_km_per_s": 3.5, "lifetime_ps": 23, "percent_of_heat": 4.2}, {"branch": 3, "at": "q = (0, 1/7, 0)", "equivalent_wavevectors": 2, "frequency_cm-1": 59, "speed_km_per_s": 5.6, "lifetime_ps": 8.3, "percent_of_heat": 3.9}, {"branch": 2, "at": "q = (0, 1/7, 1/3)", "equivalent_wavevectors": 4, "frequency_cm-1": 42, "speed_km_per_s": 3.4, "lifetime_ps": 14, "percent_of_heat": 3.5}, {"branch": 1, "at": "q = (0, 1/7, 1/3)", "equivalent_wavevectors": 4, "frequency_cm-1": 40, "speed_km_per_s": 3.2, "lifetime_ps": 13, "percent_of_heat": 3.1}, {"branch": 1, "at": "q = (1/5, 1/7, −1/3)", "equivalent_wavevectors": 4, "frequency_cm-1": 45, "speed_km_per_s": 2.9, "lifetime_ps": 16, "percent_of_heat": 3.1}, {"branch": 2, "at": "q = (1/5, 0, 0)", "equivalent_wavevectors": 2, "frequency_cm-1": 36, "speed_km_per_s": 3.6, "lifetime_ps": 16, "percent_of_heat": 2.8}, {"branch": 2, "at": "q = (1/5, 1/7, 0)", "equivalent_wavevectors": 4, "frequency_cm-1": 46, "speed_km_per_s": 3.2, "lifetime_ps": 10, "percent_of_heat": 2.4}], "heat_capacity_weighted_anharmonic_linewidth_percent_of_frequency": 3.5, "cubic_forces_at_classical_thermal_displacements_percent_of_harmonic": 15, "four_phonon_percent_of_heat_carrying_phonons_scattering": 6, "tunnelling_percent_of_conductivity": 25}, "structure": {"cell": {"a": 7.492, "b": 5.025, "c": 15.329, "beta": 107.31}, "sites": [["Li", "4e", 0.2393, 0.2425, 0.0793], ["Nb", "4e", 0.0189, 0.7416, 0.1649], ["Nb", "4e", 0.2516, 0.7452, 0.4258], ["Nb", "4e", 0.4912, 0.2333, 0.3314], ["O", "4e", 0.0003, 0.0625, 0.0986], ["O", "4e", 0.0851, 0.584, 0.7837], ["O", "4e", 0.1479, 0.0667, 0.451], ["O", "4e", 0.2364, 0.5973, 0.155], ["O", "4e", 0.279, 0.0813, 0.8451], ["O", "4e", 0.3527, 0.6031, 0.5395], ["O", "4e", 0.4143, 0.0678, 0.2177], ["O", "4e", 0.4613, 0.578, 0.8994]], "relaxed_in": "r²SCAN", "starting_structure": "a measured one from the Crystallography Open Database"}, "ground_state": {"method": "r²SCAN", "program": "dft", "energy_above_hull_meV_per_atom": 0, "magnetic_order": "none"}, "notes_on_the_results": {"notes": ["The direction of the lowest principal value lies 32° from the normal to a and b.", "The conductivity would be 6% higher without four-phonon scattering, and unchanged in the relaxation-time approximation.", "Our own correction for the longest sound waves, which phono3py's mesh samples poorly, gives 16% of the conductivity.", "Tunnelling isn't calculated again for the mean values without four-phonon scattering, with one isotope of each element and in grains, but is held at 0.69 W/(m K).", "By the fitted force constants, the lowest optical mode at Γ is 62 cm⁻¹, moving the atoms mostly along a, with 76% of its kinetic energy on Nb (26% on Nb2 and 26% on Nb3) and 24% on O; and the lowest mode of the waves that double the cell, at q = (0, 0, 1/2), is 35 cm⁻¹, moving the atoms mostly along a, with 70% of its kinetic energy on Nb (24% on Nb2 and 23% on Nb3) and 29% on O. Under 40 cm⁻¹ the fit can be off by tens of cm⁻¹, and can hide a weak instability.", "A separate calculation of its harmonic spectrum, by frozen waves, found no imaginary mode at its own wavevectors."]}, "run_times": {"this_property": ["Drawing of randomly displaced supercells: 8 s on 4 vCPUs (AMD EPYC).", "r²SCAN single point, 74 runs: from 12 s (144 atoms, 2 k-points) to 1.9 min (240 atoms, 6 k-points) on 16 vCPUs (AMD EPYC), summing to 41 min.", "r²SCAN DFPT permittivity and Born charges with their ground state (48 atoms, 18 k-points, further k-points of its own for the field's response): 3.2 min on 4 vCPUs (Intel Xeon 6975P-C).", "phono3py and FourPhonon, phonon Boltzmann transport with three-phonon scattering and randomly sampled four-phonon processes, after a fit of force constants to given forces (48 atoms, 105 three-phonon q-points): 25 min on 16 vCPUs (AMD EPYC).", "Together these used 18 vCPU-hours."]}}